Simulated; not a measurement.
{"material": "amorphous MgO on monolayer WSe₂", "family": "amorphous insulators on monolayer channels", "design": {"channel": "WSe2", "host": "Mg", "guest": "Mg", "share": 0.2, "nitrogen": 0}, "what": "one periodic stack of amorphous MgO and monolayer WSe₂, with two interfaces", "formula": "Mg78W12H8O82Se24", "method": "A stack is periodic, with one perfect trigonal prismatic sheet of 12 formula units between the two faces of a film of the insulator. The film was melted and quenched alone by the learned potential PET-MAD, with every mass set to 25 u, and four hydrogens on each face, which extra anions balance (two H₂O in an oxide). Restraints kept it within 21 Å, the anions apart, and each hydrogen on an anion near its face. That potential, with D3's dispersion, laid the sheet on the film and set the stack's height. Then r²SCAN+rVV10 relaxed its atoms for up to about eight steps at Γ, and r²SCAN at one other k-point lined up the sheet and the film's middle by the potentials at their atoms. The insulator's edges are medians over 6 cells of the glass alone, which PET-MAD quenched and r²SCAN relaxed. They are from PBE0 with 1/ε∞ of exact exchange, in one snapshot of PET-MAD's zero-point and 300 K vibrations. The sheet is cut from the 2H crystal, as r²SCAN+rVV10 relaxes that. Its edges are the free sheet's in HSE06, each moved as spin–orbit coupling moves r²SCAN's. The code is our DFT code, but for the crystal, the spin–orbit shifts and the glass's ε∞, which are VASP's.", "check_against_measurements": {"summary": "This method failed its check, against 20 barriers for holes by photoemission on MoS₂ and WS₂ of one or more layers. A change of insulator was 1.31 eV off (root mean square), where 0.5 was allowed and predicting no change gives 1.28. The values were 1.0 eV off, and the worst, one each of TiO₂ and ZnO, 2.5 eV. Three changes of channel on silica were 0.95 eV off, against 0.57. Six conduction edges by internal photoemission were from 0.4 eV too low to 1.4 eV too high. These figures are from before hydrogen was tethered to the anions in the melt. The channel's gap, which the barrier for electrons subtracts, is unchecked, as are the density, the permittivity and the bonds.", "properties": {}}, "caveats": ["The barriers rest on the dipoles of the film's faces, which the potential and the assumed amount of hydrogen set, and the standard errors leave that out. The potential feels no long-range field, and nothing keeps a film unpolarised. So a stack's barriers are for the film's middle, between faces whose own can differ by 2 eV. An insulator that is grown on a sheet may meet it quite differently, and its screening of the sheet's gap isn't included.", "A stack has a gap if r²SCAN gives it over 0.3 eV at its one k-point. The others are averaged in, and the mean is unsound if they are the majority.", "By our own rule, a cell is partly crystallised if its cations' strongest Bragg peak is over half a perfect crystal's. Glassy ones have 0.15 to 0.4 of it, and some lie between.", "The hybrid's gaps of these glasses can miss those of real films by about 2 eV either way. Silica's is 9.9 eV against a measured 8.9 (Afanas'ev and Stesmans, 2000).", "The quick quench leaves defects in some films, such as molecules of water, or silicon with under four anions."], "this_stack": {"electron_barrier_ev": 1.717, "hole_barrier_ev": 2.18, "r2scan_gap_at_one_k_point_ev": 1.436}, "mean_of_all_stacks": {"electron_barrier_ev": 2.103, "hole_barrier_ev": 1.795, "percent_with_a_gap": 100.0}, "partly_crystallised": false, "strongest_bragg_peak_of_the_cations": 0.184, "closest_pair_across_without_hydrogen": {"atoms": "Se–O", "angstrom": 3.15}, "hydrogens_on_no_anion": 0, "oxygens_with_two_or_more_hydrogens": 0, "quench_ps": 15.0, "structure_from_learned_potential": {"lattice_angstrom": [[11.424, 0.0, 0.0], [-5.712, 9.894, 0.0], [0.0, 0.0, 25.805]], "sites_fractional": [["W", 0.1524, 0.6845, 0.0537], ["Se", 0.8185, 0.3493, 0.9876], ["Se", 0.8165, 0.3484, 0.1174], ["W", 0.318, 0.0152, 0.0519], ["Se", 0.9853, 0.6826, 0.989], ["Se", 0.9836, 0.6834, 0.1164], ["W", 0.1519, 0.1826, 0.0518], ["Se", 0.8184, 0.8491, 0.9871], ["Se", 0.8183, 0.8501, 0.1167], ["W", 0.3188, 0.5158, 0.0534], ["Se", 0.9854, 0.1848, 0.9879], ["Se", 0.9845, 0.1827, 0.1152], ["W", 0.4857, 0.8499, 0.0525], ["Se", 0.1491, 0.5162, 0.9909], ["Se", 0.1515, 0.5161, 0.1179], ["W", 0.4854, 0.3488, 0.0523], ["Se", 0.1517, 0.016, 0.9872], ["Se", 0.1516, 0.0163, 0.1165], ["W", 0.6528, 0.6824, 0.0523], ["Se", 0.3187, 0.3495, 0.9882], ["Se", 0.3183, 0.3479, 0.1169], ["W", 0.8181, 0.0158, 0.0516], ["Se", 0.4854, 0.6821, 0.9887], ["Se", 0.4865, 0.6832, 0.117], ["W", 0.6521, 0.1824, 0.0519], ["Se", 0.3181, 0.848, 0.9881], ["Se", 0.3199, 0.8508, 0.1173], ["W", 0.8172, 0.5147, 0.0526], ["Se", 0.4851, 0.1821, 0.9875], ["Se", 0.485, 0.1814, 0.1159], ["W", 0.9847, 0.8505, 0.0521], ["Se", 0.6518, 0.5153, 0.9878], ["Se", 0.651, 0.5151, 0.1172], ["W", 0.9829, 0.3493, 0.0531], ["Se", 0.6515, 0.0156, 0.9873], ["Se", 0.6529, 0.0164, 0.1166], ["O", 0.9806, 0.0223, 0.6048], ["Mg", 0.6934, 0.7905, 0.7565], ["O", 0.875, 0.7824, 0.2627], ["Mg", 0.9716, 0.8243, 0.4323], ["Mg", 0.6072, 0.4206, 0.5973], ["Mg", 0.7824, 0.9664, 0.6177], ["O", 0.7636, 0.2251, 0.7274], ["Mg", 0.8266, 0.9161, 0.8464], ["O", 0.1657, 0.0919, 0.7086], ["Mg", 0.6022, 0.1644, 0.3477], ["Mg", 0.1151, 0.0128, 0.5547], ["Mg", 0.5056, 0.0716, 0.4972], ["O", 0.9902, 0.78, 0.6985], ["Mg", 0.3834, 0.7415, 0.4927], ["O", 0.033, 0.1653, 0.3335], ["Mg", 0.5042, 0.9369, 0.6018], ["O", 0.2822, 0.5288, 0.8879], ["Mg", 0.237, 0.0663, 0.4558], ["O", 0.1653, 0.011, 0.3054], ["O", 0.4569, 0.2554, 0.2411], ["O", 0.9912, 0.8228, 0.5148], ["Mg", 0.9206, 0.8633, 0.6511], ["O", 0.4857, 0.241, 0.3376], ["O", 0.9883, 0.5274, 0.6977], ["O", 0.8481, 0.5591, 0.7995], ["O", 0.7912, 0.516, 0.5527], ["O", 0.6967, 0.2314, 0.4856], ["Mg", 0.0759, 0.1954, 0.4401], ["O", 0.7885, 0.0409, 0.549], ["Mg", 0.4559, 0.6028, 0.8475], ["O", 0.1093, 0.3853, 0.4141], ["Mg", 0.1758, 0.3881, 0.8344], ["O", 0.8367, 0.3025, 0.6168], ["O", 0.7794, 0.2896, 0.3844], ["O", 0.6758, 0.6152, 0.7381], ["Mg", 0.8478, 0.5859, 0.7226], ["O", 0.4262, 0.1099, 0.435], ["O", 0.5102, 0.4567, 0.8564], ["O", 0.8021, 0.9565, 0.3068], ["O", 0.184, 0.6566, 0.5002], ["O", 0.9888, 0.3582, 0.2836], ["Mg", 0.2976, 0.4576, 0.4278], ["Mg", 0.6314, 0.9655, 0.309], ["Mg", 0.5606, 0.8884, 0.8073], ["Mg", 0.2041, 0.2701, 0.7394], ["Mg", 0.9139, 0.6477, 0.3029], ["O", 0.5474, 0.9207, 0.4756], ["Mg", 0.5458, 0.8056, 0.4], ["O", 0.9683, 0.0856, 0.2245], ["Mg", 0.1601, 0.8158, 0.5022], ["Mg", 0.5311, 0.5444, 0.4758], ["O", 0.8734, 0.6933, 0.3763], ["O", 0.6555, 0.7106, 0.512], ["Mg", 0.1705, 0.4778, 0.536], ["Mg", 0.1151, 0.0744, 0.8482], ["Mg", 0.4149, 0.1524, 0.5763], ["Mg", 0.1035, 0.5492, 0.2776], ["Mg", 0.1329, 0.7283, 0.7097], ["O", 0.0566, 0.2785, 0.6967], ["O", 0.5101, 0.5228, 0.6123], ["Mg", 0.3055, 0.0745, 0.6702], ["O", 0.9411, 0.5216, 0.4473], ["Mg", 0.0083, 0.7323, 0.8201], ["O", 0.0153, 0.6314, 0.2412], ["Mg", 0.1151, 0.1707, 0.6461], ["Mg", 0.6552, 0.6223, 0.6641], ["O", 0.7476, 0.768, 0.6126], ["O", 0.3945, 0.8254, 0.8545], ["O", 0.5551, 0.1041, 0.5708], ["Mg", 0.2252, 0.6537, 0.83], ["Mg", 0.8055, 0.4854, 0.3928], ["Mg", 0.1623, 0.8609, 0.3452], ["O", 0.6407, 0.9981, 0.658], ["Mg", 0.8773, 0.0044, 0.3808], ["Mg", 0.6344, 0.1997, 0.7845], ["Mg", 0.8243, 0.3344, 0.3079], ["Mg", 0.1315, 0.6449, 0.4183], ["O", 0.2202, 0.2554, 0.8125], ["Mg", 0.4381, 0.5777, 0.3277], ["O", 0.4921, 0.3283, 0.5353], ["O", 0.0052, 0.3657, 0.8105], ["Mg", 0.3241, 0.7376, 0.3311], ["O", 0.8451, 0.9288, 0.7058], ["O", 0.1092, 0.6684, 0.3374], ["O", 0.5998, 0.5751, 0.3111], ["O", 0.9747, 0.8867, 0.8155], ["O", 0.0522, 0.6157, 0.8697], ["O", 0.4997, 0.2195, 0.6552], ["O", 0.4932, 0.0063, 0.7716], ["Mg", 0.7633, 0.2021, 0.5517], ["O", 0.548, 0.3158, 0.7767], ["Mg", 0.3018, 0.3132, 0.5434], ["O", 0.057, 0.017, 0.4128], ["O", 0.3169, 0.8685, 0.6609], ["O", 0.9809, 0.341, 0.5182], ["Mg", 0.4753, 0.9061, 0.7082], ["O", 0.2573, 0.5382, 0.3124], ["O", 0.7702, 0.464, 0.3133], ["Mg", 0.9715, 0.523, 0.5229], ["Mg", 0.5844, 0.3999, 0.2915], ["O", 0.2689, 0.5709, 0.6661], ["O", 0.2871, 0.2735, 0.4116], ["O", 0.9603, 0.0934, 0.8721], ["O", 0.7446, 0.2531, 0.8469], ["Mg", 0.1058, 0.3609, 0.3385], ["Mg", 0.9899, 0.9858, 0.2798], ["O", 0.4253, 0.7558, 0.5724], ["O", 0.1385, 0.1628, 0.5078], ["O", 0.5856, 0.9991, 0.3783], ["Mg", 0.7253, 0.9136, 0.4869], ["O", 0.5214, 0.7784, 0.7372], ["Mg", 0.8843, 0.4897, 0.6272], ["O", 0.2822, 0.9997, 0.5255], ["Mg", 0.2607, 0.6952, 0.6174], ["Mg", 0.6797, 0.6422, 0.3874], ["O", 0.6357, 0.7597, 0.8338], ["O", 0.7585, 0.0062, 0.7953], ["Mg", 0.9564, 0.3597, 0.737], ["O", 0.6315, 0.4645, 0.434], ["Mg", 0.4681, 0.2889, 0.4071], ["Mg", 0.3299, 0.9439, 0.8139], ["O", 0.1798, 0.7707, 0.7835], ["O", 0.5207, 0.7722, 0.3154], ["O", 0.1736, 0.3443, 0.5936], ["O", 0.3544, 0.9315, 0.3253], ["Mg", 0.0111, 0.938, 0.7429], ["Mg", 0.3619, 0.0948, 0.2888], ["Mg", 0.7844, 0.0631, 0.7227], ["O", 0.075, 0.5595, 0.5923], ["O", 0.4813, 0.5905, 0.4056], ["O", 0.7079, 0.149, 0.2867], ["Mg", 0.3931, 0.938, 0.4026], ["O", 0.1679, 0.8523, 0.4253], ["O", 0.3432, 0.7403, 0.4097], ["Mg", 0.3769, 0.5894, 0.7287], ["Mg", 0.0707, 0.4177, 0.643], ["O", 0.3771, 0.4089, 0.7083], ["O", 0.8744, 0.118, 0.4404], ["Mg", 0.8644, 0.177, 0.8387], ["O", 0.3049, 0.5556, 0.7958], ["Mg", 0.3918, 0.2563, 0.8248], ["O", 0.2862, 0.0678, 0.8454], ["Mg", 0.8906, 0.4363, 0.8398], ["O", 0.2558, 0.1453, 0.6061], ["Mg", 0.706, 0.1169, 0.4309], ["Mg", 0.6565, 0.5072, 0.8019], ["O", 0.7328, 0.8348, 0.4144], ["Mg", 0.6702, 0.3844, 0.4957], ["Mg", 0.9278, 0.3382, 0.4426], ["Mg", 0.6973, 0.7644, 0.2899], ["Mg", 0.1772, 0.1393, 0.3571], ["Mg", 0.5262, 0.3626, 0.7068], ["Mg", 0.8098, 0.7051, 0.5444], ["O", 0.7213, 0.4892, 0.6611], ["Mg", 0.9892, 0.1765, 0.5458], ["Mg", 0.5535, 0.6867, 0.5749], ["Mg", 0.3317, 0.4513, 0.6411], ["Mg", 0.8945, 0.1571, 0.2765], ["Mg", 0.6729, 0.1993, 0.6588], ["O", 0.3431, 0.4938, 0.5034], ["H", 0.0373, 0.1448, 0.201], ["H", 0.9827, 0.6133, 0.2063], ["H", 0.8888, 0.7689, 0.2269], ["H", 0.4576, 0.2547, 0.2039], ["H", 0.4048, 0.8351, 0.8916], ["H", 0.06, 0.6276, 0.9067], ["H", 0.5389, 0.461, 0.8919], ["H", 0.2689, 0.5179, 0.9246]]}, "structure_after_r2scan": {"lattice_angstrom": [[11.424, 0.0, 0.0], [-5.712, 9.894, 0.0], [0.0, 0.0, 25.805]], "sites_fractional": [["W", 0.1463, 0.7359, 0.0542], ["Se", 0.8133, 0.4012, 0.988], ["Se", 0.8112, 0.3998, 0.1182], ["W", 0.3121, 0.0669, 0.0522], ["Se", 0.9794, 0.7345, 0.9887], ["Se", 0.9784, 0.7353, 0.1182], ["W", 0.1445, 0.2333, 0.0531], ["Se", 0.8121, 0.9007, 0.9876], ["Se", 0.8123, 0.9015, 0.1179], ["W", 0.313, 0.5667, 0.054], ["Se", 0.9792, 0.2347, 0.9876], ["Se", 0.9778, 0.2337, 0.1177], ["W", 0.4793, 0.9009, 0.053], ["Se", 0.1447, 0.5681, 0.9908], ["Se", 0.1459, 0.5674, 0.1186], ["W", 0.4797, 0.4, 0.0532], ["Se", 0.1448, 0.0675, 0.9876], ["Se", 0.1463, 0.0669, 0.1174], ["W", 0.6465, 0.7346, 0.0531], ["Se", 0.3128, 0.3988, 0.9894], ["Se", 0.3124, 0.3991, 0.1183], ["W", 0.8127, 0.0674, 0.0525], ["Se", 0.4788, 0.7331, 0.9887], ["Se", 0.48, 0.7347, 0.1181], ["W", 0.6467, 0.2338, 0.0523], ["Se", 0.3118, 0.8998, 0.988], ["Se", 0.3138, 0.9026, 0.1181], ["W", 0.8128, 0.5672, 0.0534], ["Se", 0.4795, 0.2339, 0.9875], ["Se", 0.4797, 0.2323, 0.1164], ["W", 0.9782, 0.9012, 0.0528], ["Se", 0.6464, 0.5673, 0.9886], ["Se", 0.646, 0.5674, 0.118], ["W", 0.9779, 0.3999, 0.0537], ["Se", 0.6458, 0.0668, 0.9873], ["Se", 0.6464, 0.0676, 0.1175], ["O", 0.9851, 0.007, 0.6055], ["Mg", 0.6903, 0.7796, 0.7557], ["O", 0.8848, 0.7768, 0.2622], ["Mg", 0.9818, 0.8159, 0.4317], ["Mg", 0.6205, 0.4229, 0.5922], ["Mg", 0.7897, 0.9506, 0.6231], ["O", 0.7592, 0.209, 0.7263], ["Mg", 0.8168, 0.9012, 0.8469], ["O", 0.1646, 0.0757, 0.7128], ["Mg", 0.6012, 0.1472, 0.3492], ["Mg", 0.1261, 0.0036, 0.5567], ["Mg", 0.5105, 0.0925, 0.5009], ["O", 0.9837, 0.7632, 0.7015], ["Mg", 0.3904, 0.7422, 0.4928], ["O", 0.0313, 0.1499, 0.3297], ["Mg", 0.5772, 0.9467, 0.573], ["O", 0.2694, 0.5241, 0.8871], ["Mg", 0.2504, 0.0758, 0.457], ["O", 0.1712, 0.0055, 0.3051], ["O", 0.4516, 0.2553, 0.2415], ["O", 0.0025, 0.8161, 0.5148], ["Mg", 0.9201, 0.8429, 0.6517], ["O", 0.4992, 0.2373, 0.3358], ["O", 0.9861, 0.5138, 0.6983], ["O", 0.8391, 0.5425, 0.8001], ["O", 0.801, 0.5141, 0.552], ["O", 0.7129, 0.2359, 0.4858], ["Mg", 0.0631, 0.1742, 0.4449], ["O", 0.7829, 0.0247, 0.5535], ["Mg", 0.4472, 0.5915, 0.8468], ["O", 0.1066, 0.3591, 0.4137], ["Mg", 0.169, 0.3779, 0.8335], ["O", 0.8528, 0.2949, 0.6188], ["O", 0.7809, 0.2776, 0.384], ["O", 0.6798, 0.6088, 0.7384], ["Mg", 0.842, 0.5694, 0.7231], ["O", 0.44, 0.1086, 0.4332], ["O", 0.5011, 0.4454, 0.8563], ["O", 0.8005, 0.9448, 0.3033], ["O", 0.1916, 0.6541, 0.4991], ["O", 0.9867, 0.3458, 0.2828], ["Mg", 0.2963, 0.4318, 0.4281], ["Mg", 0.6284, 0.9522, 0.3079], ["Mg", 0.552, 0.8751, 0.8041], ["Mg", 0.2079, 0.2591, 0.7408], ["Mg", 0.9235, 0.6426, 0.3029], ["O", 0.5532, 0.9305, 0.4857], ["Mg", 0.5456, 0.7853, 0.3946], ["O", 0.9745, 0.0816, 0.2202], ["Mg", 0.1758, 0.8183, 0.5015], ["Mg", 0.5374, 0.5442, 0.4726], ["O", 0.8807, 0.6842, 0.376], ["O", 0.6628, 0.705, 0.5113], ["Mg", 0.1775, 0.4664, 0.5375], ["Mg", 0.1072, 0.0614, 0.8491], ["Mg", 0.4249, 0.1389, 0.5869], ["Mg", 0.1027, 0.5375, 0.2774], ["Mg", 0.1277, 0.7131, 0.7118], ["O", 0.0657, 0.2707, 0.6972], ["O", 0.5065, 0.5038, 0.6095], ["Mg", 0.2929, 0.0347, 0.6755], ["O", 0.9505, 0.5148, 0.4461], ["Mg", 0.998, 0.7167, 0.8212], ["O", 0.0149, 0.6168, 0.2374], ["Mg", 0.1187, 0.1533, 0.6493], ["Mg", 0.6455, 0.599, 0.6653], ["O", 0.7486, 0.7469, 0.6133], ["O", 0.3894, 0.8142, 0.8538], ["O", 0.5797, 0.1151, 0.5739], ["Mg", 0.2175, 0.6419, 0.831], ["Mg", 0.8136, 0.4772, 0.3917], ["Mg", 0.1738, 0.859, 0.3446], ["O", 0.6454, 0.9829, 0.6543], ["Mg", 0.8721, 0.9892, 0.3793], ["Mg", 0.6272, 0.1836, 0.7825], ["Mg", 0.8213, 0.3199, 0.3079], ["Mg", 0.1404, 0.6427, 0.4185], ["O", 0.2151, 0.2441, 0.8148], ["Mg", 0.4377, 0.563, 0.3252], ["O", 0.5008, 0.3078, 0.536], ["O", 0.9964, 0.349, 0.8101], ["Mg", 0.3273, 0.7293, 0.3303], ["O", 0.8445, 0.9187, 0.7035], ["O", 0.1176, 0.6666, 0.3348], ["O", 0.6047, 0.5674, 0.3086], ["O", 0.966, 0.873, 0.8171], ["O", 0.0393, 0.5974, 0.8707], ["O", 0.4874, 0.173, 0.6635], ["O", 0.4851, 0.9907, 0.769], ["Mg", 0.7876, 0.2113, 0.5506], ["O", 0.541, 0.3007, 0.7779], ["Mg", 0.3131, 0.3016, 0.545], ["O", 0.0519, 0.0054, 0.4129], ["O", 0.2897, 0.846, 0.6679], ["O", 0.988, 0.3263, 0.5182], ["Mg", 0.4734, 0.8984, 0.701], ["O", 0.2554, 0.5251, 0.3121], ["O", 0.7795, 0.459, 0.3115], ["Mg", 0.9869, 0.5274, 0.5222], ["Mg", 0.5931, 0.3945, 0.29], ["O", 0.2754, 0.5615, 0.6634], ["O", 0.2928, 0.2541, 0.4122], ["O", 0.9496, 0.0773, 0.8755], ["O", 0.7349, 0.2349, 0.8471], ["Mg", 0.1029, 0.345, 0.3377], ["Mg", 0.9957, 0.9821, 0.278], ["O", 0.4369, 0.7502, 0.5708], ["O", 0.1454, 0.1508, 0.5092], ["O", 0.591, 0.9828, 0.38], ["Mg", 0.7359, 0.9088, 0.4844], ["O", 0.5201, 0.7702, 0.7346], ["Mg", 0.8889, 0.4786, 0.6279], ["O", 0.2981, 0.0011, 0.5255], ["Mg", 0.2729, 0.6967, 0.6179], ["Mg", 0.6855, 0.6309, 0.3843], ["O", 0.6263, 0.7468, 0.8342], ["O", 0.7541, 0.9909, 0.7943], ["Mg", 0.9523, 0.3424, 0.7353], ["O", 0.6388, 0.46, 0.4328], ["Mg", 0.4783, 0.2847, 0.4047], ["Mg", 0.3238, 0.932, 0.813], ["O", 0.1697, 0.7568, 0.7862], ["O", 0.5188, 0.7582, 0.3131], ["O", 0.1748, 0.3275, 0.5936], ["O", 0.3664, 0.93, 0.3255], ["Mg", 0.0039, 0.9234, 0.7441], ["Mg", 0.3686, 0.0931, 0.2889], ["Mg", 0.7734, 0.045, 0.7215], ["O", 0.0839, 0.5521, 0.5915], ["O", 0.4777, 0.5719, 0.4024], ["O", 0.7044, 0.1355, 0.2857], ["Mg", 0.3991, 0.9312, 0.4046], ["O", 0.1787, 0.8488, 0.4241], ["O", 0.352, 0.7357, 0.4101], ["Mg", 0.375, 0.5811, 0.7277], ["Mg", 0.0751, 0.4091, 0.6431], ["O", 0.382, 0.3968, 0.7083], ["O", 0.8636, 0.092, 0.4428], ["Mg", 0.8566, 0.1613, 0.8378], ["O", 0.2993, 0.5446, 0.7948], ["Mg", 0.3866, 0.2427, 0.8267], ["O", 0.279, 0.0538, 0.8477], ["Mg", 0.8809, 0.4188, 0.8388], ["O", 0.2594, 0.1303, 0.6098], ["Mg", 0.6998, 0.1025, 0.4347], ["Mg", 0.6474, 0.4929, 0.8004], ["O", 0.7279, 0.8171, 0.4115], ["Mg", 0.6835, 0.3857, 0.4944], ["Mg", 0.9267, 0.3269, 0.4434], ["Mg", 0.7013, 0.7542, 0.286], ["Mg", 0.1724, 0.126, 0.3584], ["Mg", 0.5163, 0.3282, 0.7055], ["Mg", 0.8196, 0.7032, 0.5443], ["O", 0.7126, 0.4656, 0.6605], ["Mg", 0.0012, 0.1679, 0.5527], ["Mg", 0.5556, 0.6715, 0.5741], ["Mg", 0.3311, 0.435, 0.6414], ["Mg", 0.8916, 0.1442, 0.2741], ["Mg", 0.6718, 0.1775, 0.6537], ["O", 0.3481, 0.4761, 0.503], ["H", 0.0535, 0.1532, 0.204], ["H", 0.9573, 0.5639, 0.2093], ["H", 0.9055, 0.7588, 0.2279], ["H", 0.4342, 0.2616, 0.2056], ["H", 0.4076, 0.8268, 0.8904], ["H", 0.0518, 0.604, 0.9076], ["H", 0.5355, 0.4544, 0.8911], ["H", 0.2538, 0.5193, 0.9237]]}, "definitions": "The barrier for holes is the channel's valence edge less the insulator's, and that for electrons is the insulator's conduction edge less the channel's. By our own rule, the glass's valence edge passes over one filled level for every 20 anions, which in oxides usually puts it 0.2 to 0.7 eV under the highest, and with nitrogen can put it further. Its conduction edge passes over up to as many empty levels that are spread over fewer than ten atoms.", "run_times": ["r²SCAN and HSE06 on the channel in our DFT code, 2 runs (3 to 12 atoms): 24 to 45 s each on 16 vCPUs (AMD EPYC, Intel Xeon).", "melt, quench and vibrations of the glass with PET-MAD, 6 runs (132 atoms): 2,167 to 2,276 s each on 4 vCPUs (AMD EPYC).", "r²SCAN relaxation of the glass in our DFT code, 6 runs (132 atoms): 111 to 925 s each on 16 vCPUs (AMD EPYC, Intel Xeon).", "levels of the glass in our DFT code, once with HSE06 and twice with dielectric-dependent PBE0, 6 runs (132 atoms): 323 to 548 s each on 16 vCPUs (AMD EPYC).", "melt and quench of the film with PET-MAD, 16 runs (168 atoms): 2,669 to 4,823 s each on 4 vCPUs (AMD EPYC).", "relaxation of the sheet on the film with PET-MAD and D3, 16 runs (204 atoms): 609 to 923 s each on 4 vCPUs (AMD EPYC).", "r²SCAN+rVV10 relaxation of the stack in our DFT code, 16 runs (204 atoms): 79 to 272 s each on 16 vCPUs (AMD EPYC, Intel Xeon)."]}